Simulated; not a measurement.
{"formula": "LuPdGa2", "space_group": "Cmcm", "property": "electric field gradients and quadrupole couplings", "method": {"name": "r²SCAN", "program": "our DFT code", "known_error": "In our tests on 74 crystals, 83 quadrupole couplings of various elements lay typically 10% from the measured ones, and within 25% four times in five, though small ones can be far off."}, "notes": ["The gradients are for atoms at rest. Vzz is the tensor's principal value of largest size. A coupling is the size of eQVzz/h, for the isotope's tabulated quadrupole moment Q (Stone, IAEA, INDC(NDS)-0833, 2021).", "Spin–orbit coupling is left out, which can move the gradients at and beside Lu. In our tests it moved some heavy elements' by next to nothing, and Bi's in Bi₂Se₃ by over half.", "The gradient at Pd is what is left of large parts that cancel. In our repeats of gradients over 0.3 × 10²¹ V/m² that passed our other checks, our DFT code's and VASP's sizes differed by over a quarter at 3 of 36 sites of Pd and 12 of 55 of Pt."], "caution": "Some of these results are doubtful; see the notes after them.", "values": {"sites": {"Lu": {"Vzz_1e21_V_per_m2": -8.03, "asymmetry": 0.98, "isotope": "175Lu", "quadrupole_coupling_size_MHz": 678, "highest_NQR_line_MHz": 130}, "Pd": {"Vzz_1e21_V_per_m2": 3.87, "asymmetry": 0.78, "isotope": "105Pd", "quadrupole_coupling_size_MHz": 61.7, "highest_NQR_line_MHz": 16.9}, "Ga": {"Vzz_1e21_V_per_m2": 3.85, "asymmetry": 0.25, "Vzz_axis": "at 82° to its shortest bond (to Ga)", "isotope": "69Ga", "quadrupole_coupling_size_MHz": 15.9, "highest_NQR_line_MHz": 8.05}}}, "structure": {"cell": {"a": 4.34, "b": 9.961, "c": 6.525}, "sites": [["Lu", "4c", 0, 0.0862, 0.25], ["Pd", "4c", 0, 0.798, 0.25], ["Ga", "8f", 0, 0.3725, 0.0529]], "relaxed_in": "r²SCAN", "starting_structure": "a calculated one from the Materials Project"}, "ground_state": {"method": "r²SCAN", "program": "our DFT code", "energy_above_hull_meV_per_atom": 0, "magnetic_order": "none"}, "notes_on_the_results": {"notes": ["By Löwdin's projections, Ga's p orbital along the axis of Vzz holds 0.72 electrons, and the two across it 0.82 each on average. These counts move charge from anions to cations, so they compare only between sites with like neighbours, and to about 0.03 electron. In our tests an imbalance of under 0.2 electron followed the gradient poorly.", "At Lu and Pd, a coarser mesh of k-points may change the gradient by up to a quarter, or by 0.04 × 10²¹ V/m² where it is small.", "Where the asymmetry is near 1, Vzz's sign and axis say little."]}, "run_times": {"this_property": ["Our DFT code, r²SCAN single point with electric field gradients, 2 runs (8 atoms): 18 s (1,350 k-points) and 35 s (3,000 k-points) on 16 vCPUs (AMD EPYC).", "Our DFT code, r²SCAN single point (8 atoms, 600 k-points): 45 s on 4 vCPUs (AMD EPYC).", "Together these used 17 vCPU-minutes."]}}